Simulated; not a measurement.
{"formula": "Cs2Ac2ZrSe6", "space_group": "C2/m", "property": "point defect", "of": {"defect": "Zr on Ac's site"}, "method": {"name": "HSE06 supercell at one k-point, with the atoms held where r²SCAN+rVV10 left them after a search in PBEsol, and corrected for its size", "program": "VASP 6.6.1, with our DFT code for the band gap and the permittivities, and pydefect 0.10.1 for the correction", "known_error": "This sort of defect wasn't checked systematically, but donors' levels deeper than 0.1 eV were 0.3 eV from measured ones on average, and anion vacancies' 0.5 eV."}, "notes": ["Charges from +2 to −1 were calculated, in a supercell of 55 atoms whose images lie 12.9 Å apart. There, at one mean-value k-point, away from Γ, VASP relaxed 13 defect structures with PBEsol, and then, with r²SCAN+rVV10, the best at each charge that the defect held. A relaxation stops, often at its first step in the second functional, once it is predicted to gain under 4 meV more in the first or 8 meV in the second, and that gain is counted. One that runs out of steps may have up to 50 meV left. The size correction (after Kumagai and Oba) uses a static permittivity of 6.8 to 16.9 by axis.", "Where Zr has a partly filled d or f shell, its levels are less sure, since its structures and spins come from semilocal functionals, and a hybrid too can misplace such a shell.", "Only the nearest neighbours are listed, so longer bonds may be left out.", "The remaining notes are on the crystal's structure and ground state.", "The gap in r²SCAN+rVV10 is typically 20 to 30% too narrow, by our tests.", "With spin–orbit coupling a gap in r²SCAN+rVV10 is usually too narrow, so it needn't be nearer the real one than the gap without."], "caution": "Some of these results are doubtful; see the notes after them.", "values": {"host_band_gap_eV": 2.68, "stable_charges": [1, 0], "further_charges_may_be_stable": true, "transition_levels": [{"charges": "+1/0", "above_valence_band_eV": 2.36, "below_conduction_band_eV": 0.32}]}, "structure": {"cell": {"a": 7.598, "b": 12.943, "c": 8.81, "beta": 107.26}, "sites": [["Cs", "4g", 0, 0.174, 0], ["Ac", "4h", 0, 0.334, 0.5], ["Zr", "2c", 0, 0, 0.5], ["Se", "4i", 0.2288, 0, 0.3124], ["Se", "8j", 0.2149, 0.149, 0.6884]], "relaxed_in": "r²SCAN+rVV10", "starting_structure": "a calculated one from the Alexandria database"}, "ground_state": {"method": "r²SCAN+rVV10", "program": "our DFT code", "energy_above_hull_meV_per_atom": 68, "magnetic_order": "none"}, "notes_on_the_results": {"notes": ["VASP then ran HSE06 on five of the defect's structures and on the perfect cell, with the atoms held. Those are the states that were stable in r²SCAN or might become so, with any other spin that lay lowest in PBEsol but that neither of the two could hold, and the hybrid hasn't tested any other charge. The valence-band top is the perfect cell's highest level, moved by r²SCAN's step from its k-point to the true top, and the gap of 2.7 eV is HSE06's by our DFT code. These values leave out spin–orbit coupling, which narrows the ground state's gap by 0.14 eV.", "As the Fermi level rises through the gap, the defect's charge goes from +1 to 0. (+1/0) lies 2.36 eV above the valence-band top and 0.32 eV below the conduction-band bottom. No negative state was found to be stable in the gap (but no starting structure put a second electron into the first one's distortion).", "Counting from the valence-band top, the study from r²SCAN+rVV10's energies, in the same gap, has (+1/0) at 2.20 eV. That study's energy at a charge of 0 isn't plain r²SCAN's, whose self-interaction tends to spread a carrier. The trapped electron's energy is taken from its orbital, as calculated in the same structure without that carrier.", "At a charge of +1, it has 6 Se at 2.73 to 2.78 Å, where Ac had 6 Se at 3.10 Å. At a charge of 0, with one unpaired electron and 75% of the atoms' spin on one Zr, it has 6 Se at 2.79 to 2.83 Å, where Ac had 6 Se at 3.10 Å.", "With self-interaction taken out, the study in r²SCAN traps an electron 0.48 eV from the conduction-band bottom, at a charge of 0. Methods can differ by half an eV or more on such a carrier, even on one structure.", "HSE06 often makes so wide a gap too narrow, by a few tenths of an eV or, in the widest, by over 2 eV, so levels may lie further from one edge or both than is given, and one just inside the true gap may be missed."]}, "run_times": {"this_property": ["Our DFT code, r²SCAN single point, 2 runs (11 atoms): 26 s (3×3×3 k-mesh) and 26 s (100 k-points) on 4 vCPUs.", "Our DFT code, r²SCAN single point with band energies (11 atoms, 3×3×3 k-mesh, bands at 77 k-points): 9 s on 16 vCPUs (AMD EPYC).", "Our DFT code, r²SCAN single point with band energies, 2 runs (11 atoms): 16 s (3×3×3 k-mesh, bands at 10 k-points) and 47 s (48 k-points, bands at 4 k-points) on 4 vCPUs.", "Our DFT code, HSE06 single point with band energies (11 atoms, 3×3×3 k-mesh, bands at 3 k-points): 99 s on 32 vCPUs (AMD EPYC).", "Our DFT code, r²SCAN DFPT Γ-point phonons, permittivity and Born charges with their ground state (11 atoms, 45 k-points, 144-point k-mesh for the field's response in a reduced basis): 19 min on 16 vCPUs (Intel Xeon).", "pydefect, finite-size charge corrections, 24 runs: 2 to 3 s each on 4 vCPUs, summing to 57 s.", "Its runs, timed or not, include those on the perfect crystal, and the semilocal search for the defect's structures."]}}